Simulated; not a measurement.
{"formula": "Ti2VTe4", "space_group": "Cm", "property": "magnetic ordering temperature, exchange couplings and magnons", "method": {"name": "r²SCAN fit to collinear orders' energies, with a classical Monte Carlo", "program": "The DFT code and UppASD 6.0.2", "known_error": "On insulators in our tests, it came within a quarter of the measured ordering temperature for 8 of 17, and was mostly too high."}, "notes": ["These values belong to the calculated collinear order, which may well not be the real one, and another order would have others.", "The couplings are from the energies of collinear orders, with the relaxed crystal held. 16 runs were made, in cells of up to 28 atoms. The k-meshes have 60 to 135 points. The order's distortion, which is averaged out of the structure, is left out of these runs too. It lowers the calculated order, so the model can understate that order's stability and its ordering temperature.", "The Curie–Weiss temperature is much rougher than an ordering temperature, and can have the wrong sign where couplings compete.", "With the same couplings, quantum spins S would have mean-field and Curie–Weiss temperatures (S + 1)/S times as large as these classical ones.", "The values leave out spin–orbit coupling.", "The remaining notes are on the crystal's structure and ground state.", "r²SCAN can choose the wrong magnetic order, or give one to a crystal that really has none."], "caution": "Some of these results are doubtful; see the notes after them.", "structure": {"cell": {"a": 14.439, "b": 3.96, "c": 7.018, "beta": 118.48}, "sites": [["Ti", "2a", 0, 0, 0], ["Ti", "2a", 0.2417, 0, 0.2805], ["V", "2a", 0.496, 0, 0.5645], ["Te", "2a", 0.1318, 0, 0.8289], ["Te", "2a", 0.3627, 0, 0.7421], ["Te", "2a", 0.612, 0, 0.323], ["Te", "2a", 0.8785, 0, 0.2499]], "relaxed_in": "r²SCAN", "starting_structure": "a calculated one from the Materials Project"}, "values": {"neel_temperature_K": null}, "ground_state": {"method": "r²SCAN", "program": "dft", "energy_above_hull_meV_per_atom": 28, "magnetic_order": "antiferromagnetic", "kind_of_order_is_decided_in_this_method": false}, "notes_on_the_results": {"notes": ["The fit is too poor for any of the figures below to be given as a value. Such a misfit comes from couplings of more than two spins, from orbitals that are filled differently in different orders, or from longer couplings than could be fitted.", "They are fitted to E = −Σ J e·e over pairs of unit vectors, so a positive J favours parallel spins. There are 5 couplings, out to 7.9 Å, which take in those of longer bonds. Of the couplings, 2 are too small to tell from none, and taken as none. The fit misses the energies by 14 meV per spin, where those energies span 140 meV per spin. The spins are V 3.0 μB, by the orders' net moments. In this method it is a metal, whose couplings can reach much further than these cells show, so the fit is rougher than an insulator's.", "The chief couplings in meV, each with the first atom's number of such neighbours and how their spins lie: V–V −47.8 (2 at 3.96 Å, opposed), −16.9 (4 at 7.49 Å, half opposed), +10.3 (4 at 7.55 Å, half opposed).", "All of one atom's couplings add up to: V +95.6 meV. In such a sum each counts as positive where it favours this order. In the model, parallel spins lie 109 meV per spin above this order, with the structure held.", "Cooled in UppASD, the model ends in a spiral or canted state, 7.7 meV per spin below this order. That gain is 13.9% of the cooled state's energy. In that state the V–V pairs at 7.49 Å that are parallel in this order have a mean cosine of −0.31, and the V–V pairs at 7.55 Å that are opposed in this order have a mean cosine of +0.25. The gain is under twice what the fit misses its own energies by, so it doesn't show which state is really lower.", "In a classical Monte Carlo (UppASD) the cooled state orders at 165 K, against 425 K in mean field. That state isn't the collinear order that was calculated. The Curie–Weiss temperature is −472 K.", "The remaining notes are on the crystal's structure and ground state.", "The crystal lies 28 meV per atom above another structure of this formula, one from the Materials Project in space group C2/m.", "The magnetic order is undecided, since the lowest states are too close to rank with confidence.", "In its magnetic order, a distortion strains the crystal by up to 0.4% and shifts atoms by up to 0.02 Å, which is averaged out in the structure that is given.", "Calculated moments can open a gap as narrow as this crystal's in one that is really a metal, as r²SCAN's do in TaSe₂, though a real gap may also be wider."]}, "run_times": {"this_property": ["r²SCAN single point, 16 runs (spin-polarised): from 18 s (14 atoms, 135 k-points) to 4.6 min (28 atoms, 72 k-points) on 16 vCPUs (AMD EPYC), summing to 20 min.", "UppASD, classical Heisenberg Monte Carlo temperature scan with the model's ground state (2 spins and 10 couplings per cell, supercells of some thousands of spins): 19 s on 16 vCPUs (AMD EPYC).", "Together these used 5.5 vCPU-hours."]}}